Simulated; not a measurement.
{"formula": "Hf2Pt", "space_group": "Fd-3m", "property": "band gap under pressure", "method": {"name": "r²SCAN, from cells of slightly less and more volume with the shape and atoms relaxed, at 0 K", "program": "our DFT code", "known_error": "In our tests of r²SCAN on nine mostly stiff crystals without moments, the gap's dE/d ln V was on average 1.0 eV from the measured one and its dE/dP 7 meV per GPa, though a soft crystal's error per GPa can be many times that."}, "notes": ["The remaining notes are on the crystal's structure and ground state.", "The ground state's band edges weren't searched for again with spin–orbit coupling, so its gap with that may be too wide. The ground state's two gaps alone don't show whether spin–orbit coupling has inverted the bands.", "In an intermetallic compound, boride, carbide or silicide of a transition metal, the gap in r²SCAN can be too wide as well as too narrow."], "caution": "Some of these results are doubtful; see the notes after them.", "structure": {"origin_choice": 2, "cell": {"a": 12.448}, "sites": [["Hf", "16c", 0, 0, 0], ["Hf", "48f", 0.4385, 0.125, 0.125], ["Pt", "32e", 0.2232, 0.2232, 0.2232]], "relaxed_in": "r²SCAN", "starting_structure": "a calculated one from the Materials Cloud three-dimensional crystals database, as copied in the data set Massive Atomic Diversity"}, "values": {"gap_slope_with_pressure_meV_per_GPa": null, "gap_slope_with_log_volume_eV": null, "least_direct_gap_slope_with_log_volume_eV": 1.18, "hydrostatic_bulk_modulus_GPa": 160}, "ground_state": {"method": "r²SCAN", "program": "our DFT code", "energy_above_hull_meV_per_atom": 0, "band_gap_eV": 0.07, "band_gap_with_spin_orbit_eV": 0.12, "magnetic_order": "none"}, "notes_on_the_results": {"notes": ["With 1% less and more volume (steps of 0.01 in ln V), and the shape and atoms relaxed, the pressure changes by +1.64 and −1.57 GPa, which is a bulk modulus of 160 GPa.", "The r²SCAN gap changes by −18 meV when squeezed and by −6 meV when stretched. Those make no single slope, as the top of the valence bands moves to another k-point when stretched. The squeezed side alone gives a dE/d ln V of 1.83 eV and the stretched side −0.61, and neither counts as a result.", "The least direct gap changes by −13 meV when squeezed and by +11 meV when stretched, so its dE/d ln V is 1.18 eV and its dE/dP is −7.4 meV per GPa.", "Spin–orbit coupling may invert the bands, and these values, which leave it out, could then be far off.", "The remaining notes are on the crystal's structure and ground state.", "Only estimates put some other structures of this formula higher, so one may still be lower. They rest partly on a stored DFT result in ABINIT's r²SCAN, shifted by a fit to the scale of our DFT code's r²SCAN, and partly on a structure that a learned potential relaxed, and DFT didn't."]}, "run_times": {"this_property": ["Our DFT code, r²SCAN relaxation in a fixed cell, 3 runs (24 atoms, 6×6×6 k-mesh): from 32 s (2 steps) to 47 s (4 steps) on 16 vCPUs (AMD EPYC), summing to 2.0 min.", "Our DFT code, r²SCAN single point with band energies, 3 runs (24 atoms, 5×5×5 k-mesh, bands at 32 k-points): 18 to 31 s each on 16 vCPUs, summing to 70 s.", "Together these used 51 vCPU-minutes."]}}